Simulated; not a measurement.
{"formula": "K2AuAlCl6", "space_group": "C2", "property": "orbital make-up of the electronic states", "method": {"name": "r²SCAN+rVV10, with Löwdin's projections of the states", "program": "our DFT code", "known_error": "In our tests on 61 crystals, our DFT code and VASP agreed within 0.05 eV on a centre and 1 point on a share nine times in ten, but another choice of orbitals often changes a share by 10 to 60% of itself, and typically moves a centre by 0.1 eV, or by 0.3 for an early metal's d and 0.7 for a metal's p."}, "notes": ["Our DFT code projects the states on free atoms' orbitals, made orthogonal by Löwdin's method, and our own script averages over energy, so counts and shares are approximate.", "A shell's centre is the mean energy of the middle 80% of its filled states, over all its element's atoms, and its marks are the means around their 10% and 90% points. Its count includes its share of the bonds, so a formally empty shell has one too.", "Energies are from the valence-band top, and states are counted down to −12 eV, or −17 for K 3p, Al 3p and Cl 3p. A shell may have gaps between its marks, so its centre is a mean and needn't be a level. Weight in a distant band can pull a mark far out, and the centre too.", "The shares of the highest filled and the lowest empty state are means over any states that are degenerate with them. Those within 0.3 eV can differ, since a flatter band nearby can outweigh that state.", "These states are calculated without spin–orbit coupling, which would split Au 5d.", "The remaining notes are on the crystal's structure and ground state.", "In our tests on compounds of Rh, Ir, Pd, Pt or Au with oxygen or a halogen, the gap in r²SCAN+rVV10 was typically 30 to 50% narrower than HSE06's, which may itself be too wide.", "With spin–orbit coupling a gap in r²SCAN+rVV10 is usually too narrow, so it needn't be nearer the real one than the gap without."], "caution": "Some of these results are doubtful; see the notes after them.", "structure": {"cell": {"a": 11.263, "b": 5.786, "c": 9.309, "beta": 97.88}, "sites": [["K", "4c", 0.2387, 0, 0.2172], ["Au", "2a", 0, 0.4932, 0], ["Al", "2b", 0, 0.0496, 0.5], ["Cl", "4c", 0.0213, 0.8403, 0.6924], ["Cl", "4c", 0.1531, 0.2668, 0.4889], ["Cl", "4c", 0.1953, 0.4959, 0.1013]], "relaxed_in": "r²SCAN+rVV10", "starting_structure": "a calculated one from the Alexandria database"}, "values": {"filled_shells": {"K 3p": {"electrons_per_atom": 6.0, "centre_eV": -11.93, "lower_mark_eV": -12.0, "upper_mark_eV": -11.8}, "Au 5d": {"electrons_per_atom": 9.6, "centre_eV": -1.48, "lower_mark_eV": -3.6, "upper_mark_eV": -0.2}, "Al 3p": {"electrons_per_atom": 1.5, "centre_eV": null, "lower_mark_eV": null, "upper_mark_eV": -2.7}, "Cl 3p": {"electrons_per_atom": 5.5, "centre_eV": -2.26, "lower_mark_eV": -4.1, "upper_mark_eV": -1.0}}, "shares_within_0.3_eV_of_the_valence_band_top_percent": {"Cl 3p": 55, "Au 5d": 44, "the rest": 1}, "shares_within_0.3_eV_of_the_conduction_band_bottom_percent": {"Cl 3p": 21, "Au 5d": 11, "Al 3p": 1, "the rest": 67}, "shares_of_the_highest_filled_state_percent": {"Cl 3p": 58, "Au 5d": 41, "the rest": 1}, "shares_of_the_lowest_empty_state_percent": {"Cl 3p": 19, "Au 5d": 12, "the rest": 69}}, "ground_state": {"method": "r²SCAN+rVV10", "program": "our DFT code", "energy_above_hull_meV_per_atom": 43, "magnetic_order": "none"}, "notes_on_the_results": {"notes": ["Part of Al 3p lies far down, among the s bands, which pull its lower mark down to −14.6 eV, and can pull its centre too, which comes out at −8.06 eV, so neither is given as a value.", "The highest energy at which K 3p holds most of the states is −11.79 eV, and the next band begins 6.55 eV above that.", "The rest of the states lies in shells that aren't named, such as most elements' outer s, or in no orbital, as between the atoms. At the conduction-band bottom it is so large that the named shells are a poor description. Most metals' empty p shells aren't projected on, so their neighbours' counts and shares take in part of that weight.", "The remaining notes are on the crystal's structure and ground state.", "The crystal's relaxation began in space group P1 with 10 atoms in the primitive cell, and ended within 0.03 Å of the higher symmetry of space group C2."]}, "run_times": {"this_property": ["Our DFT code, r²SCAN+rVV10 single point with density of states (10 atoms, 75 k-points, 660-point k-mesh for the density of states): 75 s on 16 vCPUs (Intel Xeon)."]}}